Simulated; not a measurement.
{"property": "capture of carriers at a defect's level", "host": "cubic BN", "formula": "BN", "space_group": "F-43m", "defect": "a vacancy of B", "symbol": "v_B", "level": "(-1/-2)", "series": ["Capture at the levels of v_B in cubic BN", "Capture at the (-1/-2) level of v_B in cubic BN, alone and with a neighbouring defect", "Capture at the (-1/-2) level of defects on a site of B in cubic BN", "Capture at the (-1/-2) level of a vacancy on a cation's site, in several hosts"], "method": "Every value is calculated by DFT, and not measured, in our plane-wave PAW DFT code. Each is under its method's name: the screened hybrid HSE06; DD-r²SCAN, which is r²SCAN with a share of 1/ε∞ = 0.224 of unscreened exact exchange; the middle-range hybrid HISS; or plain r²SCAN, whose gap is too narrow. The cell has 216 sites, on r²SCAN's lattice, with one mean-value k-point and smooth cutoffs centred on 480 eV (HSE06 and HISS) and 510 eV (DD-r²SCAN and r²SCAN). Each charge's start came from a search of many sites, shapes and spins in r²SCAN and HSE06, on an earlier build. HSE06 relaxed those starts. To find two states that a downhill path joins, one charge's structure is then given the other charge and relaxed. Each method relaxed both states at those spins, and followed each along the line through the minima, with closed shells kept unpolarised. Lower electronic states were searched for at both minima's structures, and not at the other points. The points take a looser SCF tolerance than the default, which moved a test's energy by under 0.2 meV. Where the carrier leaves its orbital on the defect, the difference of the two curves is extended as a straight line. Levels have Kumagai and Oba's correction (Phys. Rev. B 89, 195205), and count from that method's own band edges. The ions beyond the cell are added, as a second vibration that a point charge displaces, to the relaxation energies, Huang–Rhys factors, light, barriers and cross-sections. Cross-sections follow Alkauskas, Yan and Van de Walle (Phys. Rev. B 90, 075202), on each method's anharmonic curves. All take HSE06's electron–phonon coupling with the bands within 26 meV of the edge, uncorrected for the cell's charge, and a point charge's Sommerfeld factor at HSE06's harmonic mean mass. That analysis is by our own code. There is no spin–orbit coupling, dispersion term, vibrational entropy or narrowing of the gap by vibrations.", "lab_check": {"result": "This kind missed most of the marks that were set before it was compared with measurements. Only its levels passed. The figures are HSE06's, mostly for Si, Ge and GaN, and no gate oxide or silicon nitride was checked.", "levels": "Passed in HSE06 and DD-r²SCAN, and missed in the other two. 55 of 57 were found, and missed by 0.13 eV on average (10% of the gap), and by up to 0.67. DD-r²SCAN's missed by 0.13, HISS's by 0.18 and r²SCAN's by 0.28. Differences within a host missed by 0.14 eV, which is 90% of their mean size, though those over 0.2 eV had the right sign in 93% of pairs. The only three in oxides (Ga₂O₃ and ZnO) were all about 0.4 eV too shallow (34 to 71% of their depth). HSE06's gaps of GaN and AlN are 8% too narrow, and the other hybrids' 5 to 16% too wide. Oxides' gaps may be further off.", "relaxation_energies": "Missed. 20 were too large by 0.17 eV on average (53% of the measured mean), as an offset and not a factor, and the other hybrids' were larger still. In GaN about 0.07 eV of that comes from how the measured ones are defined. Changes within a host were good to 28%, and those over 0.1 eV had the right sign in 96% of pairs. Ten phonon energies were 37% too low, largely as they leave out the ions beyond the cell.", "light": "Missed. All 16 energies were too low, by 0.45 eV on average (17%; DD-r²SCAN's missed by 12% and HISS's by 11%) and by up to 1.3 in ZnO, though changes over 0.2 eV within a host all had the right sign. Ten widths in GaN were within 11% on average, but their order was unreliable.", "cross_sections": "Missed badly. 30 of 44 got a value. The 16 that release under three times their relaxation energy were off by a median factor of 10, and by up to 10⁵. The other 14 were off by a median factor of about 6,000, and by up to 10¹⁰ or more, nearly all too low, as were all 7 at attractive centres.", "barriers": "Missed. The cross-sections' own had a value for only 11, which missed by 0.02 eV on average, or as much as their size. Of the 16 classical barriers on the curves, 8 were under 0.1 eV, and the rest were 0.12 to 2.3 eV. So a high barrier or a small cross-section here doesn't show that the real capture is slow."}, "known_error": "A random sample, of 69 levels of 25 defects, was repeated in HSE06 in a cell about twice as large, at one k-point. In gaps over 2 eV the levels moved by 0.3% of the gap on average, the relaxation energies by 1.5% of their mean and the barriers by 5% of theirs. In narrower gaps those were 1.3%, 7% and 27%, the last mostly in a few cases. Cross-sections typically moved under twofold, but at worst by over 10⁵ (in Ge). By the later, fuller set of those repeats, about one in nine distances between the minima, and one in seven Huang–Rhys factors, moved by 10% or more. Searching 26 crossings in all coordinates changed their barriers by about 20% of their mean, and lowered 5 by over 0.1 eV. In a small cell, VASP's HSE06 repeated 172 sums of the two relaxation energies to 0.3% of their mean in the wider gaps, and to 0.5% in the narrower. In one more it ended in another electronic state, and was 55% higher. A barrier that rests on an extended curve is rough. Searching 61 defects again, with three times the random moves, found a lower state at 7 of their 183 stable charges (4%).", "definitions": "Q is the mass-weighted distance along the straight line from the higher charge's minimum (x = 0) to the lower's (x = 1). A charge's relaxation energy is its energy at the other's structure above its own minimum. Its phonon energy is from the cell's curvature along Q about that minimum, and its Huang–Rhys factor counts the phonons in its relaxation. A barrier on the curves is the least classical energy at which the two states meet, with the carrier at its band's edge. Tunnelling or a crossing off the line can make a real activation energy far lower, and a repulsive centre's field adds to it. Marcus's is (released − λ)²/4λ, for the mean relaxation energy λ, where the two are within twofold. A capture is inverted if it releases more than the final charge's relaxation energy. Light's energies are vertical ones, between the level and that band's edge. They're given where they lie in the gap and both charges keep the carrier on the defect, and don't show that it glows. A width is at half height, for a Gaussian. It takes one vibration along the line for all those in the cell, and so is narrower than they would give wherever soft and stiff ones both take part. A cross-section is for direct capture by many phonons alone, into one final structure, and is the coefficient over √(3kT/m), with the density-of-states mass. It leaves out capture through excited or hydrogen-like states, other vibrations, Auger capture and light, so a real one can be far larger. The carrier is taken to be in its band, though many oxides trap holes by themselves. A host's atom between the sites, with an empty site beside it, has sometimes just swung aside by about 1 Å, with its bonds whole. A small v is a vacancy.", "notes_with_values_in_HSE06_unless_they_name_another_method": ["Some of these results are doubtful; see the notes after them."], "band_gap_eV": {"HSE06": 5.79, "DD-r²SCAN": 6.68, "HISS": 6.65, "r²SCAN": 5.0}, "level_above_valence_band_eV": {"HSE06": 2.86, "DD-r²SCAN": 3.24, "HISS": 3.22, "r²SCAN": 2.36}, "distance_between_the_minima_u½Å": {"HSE06": 0.53, "DD-r²SCAN": 0.83, "HISS": 0.89, "r²SCAN": 0.59}, "longest_move_of_an_atom_Å": {"HSE06": 0.05, "DD-r²SCAN": 0.07, "HISS": 0.08, "r²SCAN": 0.06}, "part_of_each_relaxation_energy_from_ions_beyond_the_cell_eV": 0.15, "states": [{"charge": -1, "net_spin_μB": 2, "structure_in_HSE06": "A 4-fold site of B is empty.", "relaxation_energy_eV": {"HSE06": 0.47, "DD-r²SCAN": 0.53, "HISS": 0.59, "r²SCAN": 0.37}, "phonon_energy_meV": {"HSE06": 93, "DD-r²SCAN": 94, "HISS": 101, "r²SCAN": 90}, "Huang_Rhys_factor": {"HSE06": 4.3, "DD-r²SCAN": 5.0, "HISS": 5.2, "r²SCAN": 3.3}}, {"charge": -2, "net_spin_μB": 1, "structure_in_HSE06": "A 4-fold site of B is empty.", "relaxation_energy_eV": {"HSE06": 0.51, "DD-r²SCAN": 0.56, "HISS": 0.63, "r²SCAN": 0.36}, "phonon_energy_meV": {"HSE06": 111, "DD-r²SCAN": 109, "HISS": 113, "r²SCAN": 88}, "Huang_Rhys_factor": {"HSE06": 4.1, "DD-r²SCAN": 4.7, "HISS": 5.2, "r²SCAN": 3.3}}], "electron_capture": {"reaction": "v_B(-1) + e⁻ → v_B(-2)", "centre": "repulsive", "energy_released_eV": {"HSE06": 2.93, "DD-r²SCAN": 3.44, "HISS": 3.43, "r²SCAN": 2.64}, "barrier_rests_on_an_extended_curve_in": "HSE06, DD-r²SCAN, HISS and r²SCAN", "barrier_on_the_curves_eV": {"HSE06": "over 2.5", "DD-r²SCAN": "over 2.5", "HISS": "over 2.5", "r²SCAN": "over 2.5"}, "Marcus's_barrier_eV": {"HSE06": "over 2.5", "DD-r²SCAN": "over 2.5", "HISS": "over 2.5", "r²SCAN": "over 2.5"}, "emitted_light_eV": {"HSE06": 2.42, "DD-r²SCAN": 2.89, "HISS": 2.8, "r²SCAN": 2.28}, "absorbed_light_that_frees_the_carrier_eV": {"HSE06": 3.39, "DD-r²SCAN": 3.98, "HISS": 4.02, "r²SCAN": 3.0}, "doubts_on_the_cross_section": "In HSE06 the capture releases over three times its relaxation energy, where one vibration gives far too little, and other routes usually take over.", "direct_multiphonon_cross_section_at_300_K_cm²": {"HSE06": "under 1e-24", "DD-r²SCAN": "under 1e-24", "HISS": "under 1e-24", "r²SCAN": "under 1e-24"}, "in_HSE06": {"coupling_eV_per_u½Å": 0.012, "coupling_taken_at": "v_B(-2)", "Sommerfeld_factor_at_300_K": 0.002}}, "hole_capture": {"reaction": "v_B(-2) + h⁺ → v_B(-1)", "centre": "attractive", "energy_released_eV": {"HSE06": 2.86, "DD-r²SCAN": 3.24, "HISS": 3.22, "r²SCAN": 2.36}, "barrier_rests_on_an_extended_curve_in": "HSE06, DD-r²SCAN, HISS and r²SCAN", "barrier_on_the_curves_eV": {"HSE06": "over 2.5", "DD-r²SCAN": "over 2.5", "HISS": "over 2.5", "r²SCAN": "over 2.5"}, "Marcus's_barrier_eV": {"HSE06": "over 2.5", "DD-r²SCAN": "over 2.5", "HISS": "over 2.5", "r²SCAN": "over 2.5"}, "emitted_light_eV": {"HSE06": 2.4, "DD-r²SCAN": 2.7, "HISS": 2.63, "r²SCAN": 1.99}, "its_width_at_0_K_eV": {"HSE06": 0.54, "DD-r²SCAN": 0.52, "HISS": 0.52, "r²SCAN": 0.47}, "absorbed_light_that_frees_the_carrier_eV": {"HSE06": 3.37, "DD-r²SCAN": 3.79, "HISS": 3.85, "r²SCAN": 2.72}, "doubts_on_the_cross_section": "In HSE06 the capture releases over three times its relaxation energy, where one vibration gives far too little, and other routes usually take over. An attractive centre often captures much faster through its hydrogen-like states.", "direct_multiphonon_cross_section_at_300_K_cm²": {"HSE06": 4.9e-23, "DD-r²SCAN": "under 1e-24", "HISS": "under 1e-24", "r²SCAN": 3.1e-22}, "in_HSE06": {"coupling_eV_per_u½Å": 0.11, "coupling_taken_at": "v_B(-2)", "Sommerfeld_factor_at_300_K": 33.0, "coefficient_at_300_K_cm³_per_s": 5.7e-16, "cross_section_cm²": {"150 K": 8.8e-23, "450 K": 5.1e-23}, "its_activation_energy_near_300_K_eV": -0.01}}, "agreement_between_methods": {"the_level_lies": {"in the gap's lower half": "HSE06, DD-r²SCAN, HISS and r²SCAN"}, "the_lower_barrier_on_the_curves_is": {"neither, within 0.05 eV or both too high": "HSE06, DD-r²SCAN, HISS and r²SCAN"}, "the_electron's_capture_is": {"inverted": "HSE06, DD-r²SCAN, HISS and r²SCAN"}, "the_hole's_capture_is": {"inverted": "HSE06, DD-r²SCAN, HISS and r²SCAN"}, "range_of_λ_among_the_hybrids_as_percent_of_its_mean": 23}, "atoms_in_HSE06": {"orbital_that_takes_the_carrier": "By Löwdin's projections at x = 0.5 and one k-point, which can make like atoms differ, it has 36% on N4 (mostly p) and 36% on N3 (mostly p), and 4% on the half of the atoms that is furthest from the defect.", "bonds_and_near_distances_that_change_most_Å_from_-1_to_-2": ["N4–B4 1.519 → 1.467", "B2–N3 1.519 → 1.467", "B3–N4 1.519 → 1.480", "B1–N3 1.519 → 1.480", "B6–N4 1.505 → 1.467", "B5–N3 1.504 → 1.467"], "shortest_distances_between_a_vacancy's_neighbours_Å": ["N–N 2.76 → 2.78 (2.55 in the perfect crystal)", "N–N 2.77 → 2.78 (2.55 in the perfect crystal)", "N–N 2.77 → 2.78 (2.55 in the perfect crystal)", "N–N 2.78 → 2.78 (2.55 in the perfect crystal)", "N–N 2.78 → 2.78 (2.55 in the perfect crystal)", "N–N 2.78 → 2.78 (2.55 in the perfect crystal)"], "columns": "atom | place at x = 0, in Å from the defect's middle | move to x = 1, in Å | moments at x = 0 and 1, in μB | Bader charges likewise", "nearest_atoms": ["N1 | -0.97 -0.97 0.97 | 0.00 -0.02 0.00 | 0.01 0.03 | -2.27 -2.24", "N2 | 0.99 -0.96 -0.99 | 0.01 -0.03 -0.01 | 0.47 0.58 | -1.84 -1.73", "N3 | -0.96 0.99 -0.99 | -0.01 -0.02 0.00 | 0.47 0.05 | -1.84 -2.23", "N4 | 0.99 0.99 0.97 | 0.00 -0.02 0.00 | 0.47 0.05 | -1.84 -2.23", "B1 | -1.79 1.79 0.00 | 0.03 -0.02 -0.04 | 0.02 0.00 | 2.24 2.24", "B2 | -1.79 0.00 -1.79 | 0.01 0.04 0.01 | 0.02 0.00 | 2.24 2.25", "B3 | 0.00 1.79 1.79 | 0.04 -0.02 -0.03 | 0.02 0.00 | 2.24 2.24", "B4 | 1.79 0.00 1.79 | -0.01 0.04 -0.01 | 0.02 0.00 | 2.24 2.25", "B5 | 0.00 1.80 -1.80 | -0.04 -0.02 0.02 | 0.01 0.00 | 2.25 2.25", "B6 | 1.80 1.80 0.00 | -0.02 -0.02 0.04 | 0.02 0.00 | 2.25 2.25"]}, "curves_in_HSE06": {"columns": "x | Q in u½Å | the cell's energy in eV above its own minimum, of v_B(-1) | of v_B(-2). Brackets mark a point that the curve leaves out, as one charge's electrons are changing their state there or before it, and a dash one that wasn't obtained.", "points": ["-2.91 | -1.53 | 2.599 | –", "-2.16 | -1.14 | 1.406 | –", "-1.45 | -0.76 | 0.615 | –", "-0.69 | -0.36 | 0.135 | (0.686)", "0.00 | 0.00 | 0.000 | (0.355)", "0.25 | 0.13 | 0.018 | 0.211", "0.50 | 0.26 | 0.074 | 0.097", "0.75 | 0.39 | 0.173 | 0.025", "1.00 | 0.53 | 0.318 | 0.000", "1.60 | 0.84 | (0.676) | 0.153", "2.17 | 1.14 | – | 0.613", "2.76 | 1.45 | – | 1.410", "3.36 | 1.76 | – | 2.609"]}, "host_crystal": {"primitive_cell_Å": ["1.8049 -1.8049 0.0000", "-1.8049 0.0000 -1.8049", "1.8049 1.8049 0.0000"], "supercell_matrix": [[-3, 0, 3], [-3, 0, -3], [-3, -6, -3]], "nearest_image_Å": 10.8, "means_over_directions_in_r²SCAN": {"optical_permittivity": 4.46, "static_permittivity": 6.93, "mean_longitudinal_optical_phonon_meV": 161}, "masses_of_one_band_and_valley_in_HSE06": {"electron": {"density_of_states": 0.41, "harmonic_mean": 0.37}, "hole": {"density_of_states": 1.0, "harmonic_mean": 0.49}}}, "notes_on_the_results": {"notes_with_values_in_HSE06_unless_they_name_another_method": ["In HSE06, DD-r²SCAN, HISS and r²SCAN the carrier changes its orbital on the defect between the minima. The curves keep to one orbital, so barriers beyond that change are less sure."]}, "run_times": ["HSE06 relaxation and search for lower electronic states in our DFT code, 3 runs (215 atoms): 18 to 25 s each on one H100.", "HSE06 in our DFT code: both charges' relaxations, the points of both curves, and the searches for lower electronic states (215 atoms): 171 s on one H100.", "HSE06 relaxation of the perfect supercell, and band edges in the primitive cell, in our DFT code (216 atoms): 10 s on one H100.", "HSE06 electron–phonon couplings with the band edges in our DFT code (215 atoms): 67 s on one H100.", "DD-r²SCAN in our DFT code: both charges' relaxations, the points of both curves, and the searches for lower electronic states (215 atoms): 220 s on one H100.", "DD-r²SCAN relaxation of the perfect supercell, and band edges in the primitive cell, in our DFT code (216 atoms): 12 s on one H100.", "HISS in our DFT code: both charges' relaxations, the points of both curves, and the searches for lower electronic states (215 atoms): 271 s on one H100.", "HISS relaxation of the perfect supercell, and band edges in the primitive cell, in our DFT code (216 atoms): 22 s on one H100.", "r²SCAN in our DFT code: both charges' relaxations, the points of both curves, and the searches for lower electronic states (215 atoms): 747 s on 32 vCPUs (AMD EPYC 9755).", "r²SCAN relaxation of the perfect supercell, and band edges in the primitive cell, in our DFT code (216 atoms): 12 s on 32 vCPUs (AMD EPYC 9755)."]}